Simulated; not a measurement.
{"formula": "SiC", "crystal": "4H-SiC", "space_group": "P6_3mc", "property": "how much a point defect lowers the lattice thermal conductivity", "of": {"defect": "W on Si's site", "site": "2a (0, 0, 0)", "charge": 0, "unpaired_electrons": 2, "guest's_distance_from_that_site_in_r²SCAN_Å": 0.1, "masses_amu": {"W": 183.8, "Si": 28.1}, "1e20_per_cm3_as_percent_of_the_atoms": 0.1}, "series": ["Defects on Si's site in 4H-SiC, at a charge of 0, as scatterers of heat", "W on Si's site in 4H-SiC, at each charge, as a scatterer of heat", "W on Si's site in different crystals, at a charge of 0, as a scatterer of heat"], "method": {"programs": "VASP 6.6.1 for the forces, phono3py 4.13 for three-phonon scattering and the Boltzmann equation, FourPhonon 1.3 for four-phonon scattering, and our own scripts for the sum over the three lowest branches, isotope scattering (by Tamura's formula), relaxations, force constants and T-matrix", "steps": ["The defect's spin and starting structure were taken from a separate search of ours in VASP, among several structures. By that search's energies in r²SCAN, set against HSE06's band edges, this is its stable charge for Fermi levels from 1.79 to 3.14 eV above the valence-band top, in a gap of 3.14 eV.", "It was relaxed in r²SCAN in supercells of 72 and 256 sites, and from r²SCAN's structure in HSE06 and in PBEsol in 72, each at that method's own lattice constants, with its spin held. Since one k-point can distort a defect in the small supercell, r²SCAN relaxed it there with 3 symmetric ones, and the force that one alone then leaves was taken out of the other two methods' relaxations. Its distances and stretching constants are given for the large supercell in r²SCAN, and for the small one in the other two. ", "In each of those, force constants were calculated for the guest and its first neighbours, and for any far-moved or spin-bearing atoms and their neighbours, by moves of ±0.02 Å, with symmetry used for equivalent atoms. In r²SCAN's small supercell that was done for the nearest 18 atoms, out to about the second neighbours, and every method takes the outer ones' part from there. HSE06 and PBEsol take the change from the small supercell to the large one from r²SCAN. Further out, to about 8 Å, the change in the force constants comes from the defect's strain and the pure crystal's third-order constants.", "Each phonon's rate of scattering is the T-matrix's, which holds to all orders for one defect in an endless crystal (after Mingo and others, 2010). It's averaged over the defect's orientations, multiplied by the concentration, and added to the phonon's other rates. A rate that is given for a frequency is a weighted mean over the phonons within about 12% of it, each scaled to it as the fourth power (or within about 20% and as the square, for the pure crystal's). So near a sharp resonance it can be far from the rate at that very frequency. Mass and bonds interfere, so their separate parts don't add up to the whole. A resonance here is a frequency at which one scattering channel's phase shift rises through an odd multiple of π/2, where that channel scatters as strongly as it can. It may be sharp or very broad, and is counted only if the shift goes on by at least 0.1π before it falls back. The shifts are found with the crystal's spectrum smoothed over about 0.2% of its highest frequency, so a resonance that needs a sharper feature of that spectrum, such as a flat band's edge, isn't counted. In 200 tests on coarser grids of frequencies and wavevectors, 96% gave the same result within 3%. In the others the lowest resonance moved by up to 60%, or was found on only one grid.", "The pure crystal was relaxed in each method, at 0 K and with no thermal expansion. HSE06's was relaxed in r²SCAN with the hybrid's change in the forces and stress added, as found in a supercell of 72 atoms.", "Its harmonic force constants come from moving each atom by ±0.02 Å, in r²SCAN in a supercell of 256 atoms. HSE06's and PBEsol's are those, plus the method's own difference from r²SCAN in 72 atoms. Each supercell has one k-point, away from Γ, and a cutoff of 420 eV. The dipoles' long-range part has VASP's Born charges in PBEsol, and the electronic permittivity in r²SCAN from our DFT code. It's multiplied by 1.02 in HSE06 and 0.92 in PBEsol, as fitted to their distant force constants.", "Its third- and fourth-order constants were fitted to the forces in small, randomly shaken supercells, in r²SCAN and in PBEsol. HSE06 has no fit of its own. It takes r²SCAN's, with the third order multiplied by 1.03, the ratio of the two methods' cubic forces in one shaken supercell.", "The conductivity is the lattice's alone, with three-phonon, four-phonon and natural isotope scattering, and is a mean over directions unless one is named. Relaxation times were summed over a mesh of 3,703 wavevectors, except in the three lowest branches, which our own script summed over 6,000 distinct ones that crowd towards Γ. There the three- and four-phonon rates are interpolated, with the three-phonon ones near Γ calculated on meshes two and four times as fine. For longer waves than were calculated, both are taken to fall as the square of the frequency. What the full solution of the Boltzmann equation adds to the relaxation times' result was taken from a mesh of 1,125 wavevectors, and the tunnelling between branches was added."], "known_error": "This method missed our pass mark against measurements at 300 K. For 11 impurities that give few free carriers, r²SCAN's added thermal resistivity is typically off by a factor of 1.6, either way, where the mark was 1.5. The worst three are off by 2.5 to 3, and the conductivity itself typically by 22%. Of 21 pairs of their samples that differ clearly, 15 are in the right order. A twelfth impurity gave no result. The change in the force constants is cut off beyond the nearest atoms, in every method alike. Against r²SCAN's own forces for a frozen sound wave, on ten dopants, that put the bonds' part of the scattering off by about 10% in the middle of the acoustic band, and by a typical factor of 1.5 (2.7 at worst) at the lowest frequencies tested, either way. Against published calculations of 12 defects, r²SCAN's added resistivity is within 40% for nine. For three shallow dopants it's about two to four times smaller than theirs, which we haven't explained."}, "results": {"r²SCAN": {"mean_conductivity_at_300_K_W_per_m_K": {"pure": 412, "1e17 per cm³": 406, "1e18 per cm³": 375, "1e19 per cm³": 281, "1e20 per cm³": 127, "1e21 per cm³": 33.3}, "defects_per_cm3_that_lower_it_by": {"a tenth": 1.2e+18, "half": 3.2e+19}, "with_1e20_defects_per_cm3": {"fall_at_300_K_percent": 69, "added_thermal_resistivity_at_300_K_m_K_per_kW": 5.4, "conductivity_at_300_K_with_part_of_the_scattering_W_per_m_K": {"the change of mass alone": 131, "the change of the bonds alone": 244}, "other_conductivities_W_per_m_K": {"across c, at 300 K": {"pure": 438, "with_defects": 133}, "along c, at 300 K": {"pure": 360, "with_defects": 115}, "at 200 K": {"pure": 898, "with_defects": 168}, "at 400 K": {"pure": 260, "with_defects": 104}, "at 600 K": {"pure": 150, "with_defects": 77.6}, "with boundaries that limit free paths to 20 nm, at 300 K": {"pure": 32.1, "with_defects": 25.9}, "with boundaries that limit free paths to 100 nm, at 300 K": {"pure": 93.8, "with_defects": 55.2}, "with boundaries that limit free paths to 1000 nm, at 300 K": {"pure": 233, "with_defects": 84.0}}, "below_which_half_of_the_heat_is_carried_by_relaxation_times_at_300_K": {"frequency_THz": {"pure": 5.1}, "free_path_nm": {"pure": 700}}, "mean_scattering_rates_of_phonons_at_300_K_per_ns": {"2 THz": {"by_the_defects": 7.5, "by_their_mass_alone": 3.5, "by_their_bonds_alone": 0.19, "in_the_pure_crystal": 1.9}, "3 THz": {"by_the_defects": 340, "by_their_mass_alone": 40, "by_their_bonds_alone": 1.1, "in_the_pure_crystal": 6.6}, "4 THz": {"by_the_defects": 430, "by_their_mass_alone": 600, "by_their_bonds_alone": 5.0, "in_the_pure_crystal": 6.6}, "6 THz": {"by_the_defects": 65, "by_their_mass_alone": 140, "by_their_bonds_alone": 120, "in_the_pure_crystal": 22}, "8 THz": {"by_the_defects": 68, "by_their_mass_alone": 62, "by_their_bonds_alone": 110, "in_the_pure_crystal": 30}, "12 THz": {"by_the_defects": 78, "by_their_mass_alone": 67, "by_their_bonds_alone": 46, "in_the_pure_crystal": 100}}}, "lowest_resonance": {"frequency_THz": 2.8}, "the_guest's_neighbours": [{"to": "3 C", "distance_Å": 2.03, "stretching_constant_eV_per_Å2": 14.5}, {"to": "1 C", "distance_Å": 2.07, "stretching_constant_eV_per_Å2": 11.5}], "Si's_neighbours_in_the_pure_crystal": [{"to": "4 C", "distance_Å": 1.88, "stretching_constant_eV_per_Å2": 10.2}], "principal_stiffnesses_against_moving_that_atom_alone_eV_per_Å2": {"W": [19.4, 28.3, 28.3], "Si in the pure crystal": [25.7, 26.7, 26.7]}}, "HSE06": {"mean_conductivity_at_300_K_W_per_m_K": {"pure": 454, "1e17 per cm³": 447, "1e18 per cm³": 410, "1e19 per cm³": 302, "1e20 per cm³": 133, "1e21 per cm³": 34.2}, "defects_per_cm3_that_lower_it_by": {"a tenth": 1.1e+18, "half": 2.8e+19}, "with_1e20_defects_per_cm3": {"fall_at_300_K_percent": 71, "added_thermal_resistivity_at_300_K_m_K_per_kW": 5.3, "conductivity_at_300_K_with_part_of_the_scattering_W_per_m_K": {"the change of mass alone": 137, "the change of the bonds alone": 252}, "other_conductivities_W_per_m_K": {"across c, at 300 K": {"pure": 482, "with_defects": 139}, "along c, at 300 K": {"pure": 396, "with_defects": 120}, "at 200 K": {"pure": 973, "with_defects": 173}, "at 400 K": {"pure": 287, "with_defects": 110}, "at 600 K": {"pure": 165, "with_defects": 82.4}, "with boundaries that limit free paths to 20 nm, at 300 K": {"pure": 33.0, "with_defects": 26.6}, "with boundaries that limit free paths to 100 nm, at 300 K": {"pure": 98.2, "with_defects": 57.5}, "with boundaries that limit free paths to 1000 nm, at 300 K": {"pure": 251, "with_defects": 87.9}}, "below_which_half_of_the_heat_is_carried_by_relaxation_times_at_300_K": {"frequency_THz": {"pure": 5.1}, "free_path_nm": {"pure": 820}}, "mean_scattering_rates_of_phonons_at_300_K_per_ns": {"2 THz": {"by_the_defects": 9.6, "by_their_mass_alone": 3.5, "by_their_bonds_alone": 0.23, "in_the_pure_crystal": 1.8}, "3 THz": {"by_the_defects": 200, "by_their_mass_alone": 40, "by_their_bonds_alone": 1.4, "in_the_pure_crystal": 6.0}, "4 THz": {"by_the_defects": 340, "by_their_mass_alone": 590, "by_their_bonds_alone": 7.2, "in_the_pure_crystal": 5.9}, "6 THz": {"by_the_defects": 62, "by_their_mass_alone": 140, "by_their_bonds_alone": 120, "in_the_pure_crystal": 20}, "8 THz": {"by_the_defects": 69, "by_their_mass_alone": 62, "by_their_bonds_alone": 110, "in_the_pure_crystal": 30}, "12 THz": {"by_the_defects": 79, "by_their_mass_alone": 68, "by_their_bonds_alone": 48, "in_the_pure_crystal": 91}}}, "lowest_resonance": {"frequency_THz": 2.6}, "the_guest's_neighbours": [{"to": "3 C", "distance_Å": 2.01, "stretching_constant_eV_per_Å2": 15.5}, {"to": "1 C", "distance_Å": 2.07, "stretching_constant_eV_per_Å2": 11.6}], "Si's_neighbours_in_the_pure_crystal": [{"to": "4 C", "distance_Å": 1.88, "stretching_constant_eV_per_Å2": 10.7}], "principal_stiffnesses_against_moving_that_atom_alone_eV_per_Å2": {"W": [19.0, 28.8, 28.8], "Si in the pure crystal": [26.3, 27.4, 27.4]}}, "PBEsol": {"mean_conductivity_at_300_K_W_per_m_K": {"pure": 415, "1e17 per cm³": 408, "1e18 per cm³": 374, "1e19 per cm³": 273, "1e20 per cm³": 120, "1e21 per cm³": 31.4}, "defects_per_cm3_that_lower_it_by": {"a tenth": 1e+18, "half": 2.7e+19}, "with_1e20_defects_per_cm3": {"fall_at_300_K_percent": 71, "added_thermal_resistivity_at_300_K_m_K_per_kW": 5.9, "conductivity_at_300_K_with_part_of_the_scattering_W_per_m_K": {"the change of mass alone": 127, "the change of the bonds alone": 226}, "other_conductivities_W_per_m_K": {"across c, at 300 K": {"pure": 440, "with_defects": 126}, "along c, at 300 K": {"pure": 363, "with_defects": 109}, "at 200 K": {"pure": 888, "with_defects": 157}, "at 400 K": {"pure": 262, "with_defects": 98.6}, "at 600 K": {"pure": 151, "with_defects": 73.9}, "with boundaries that limit free paths to 20 nm, at 300 K": {"pure": 31.6, "with_defects": 25.1}, "with boundaries that limit free paths to 100 nm, at 300 K": {"pure": 92.0, "with_defects": 52.7}, "with boundaries that limit free paths to 1000 nm, at 300 K": {"pure": 230, "with_defects": 79.3}}, "below_which_half_of_the_heat_is_carried_by_relaxation_times_at_300_K": {"frequency_THz": {"pure": 4.9}, "free_path_nm": {"pure": 850}}, "mean_scattering_rates_of_phonons_at_300_K_per_ns": {"2 THz": {"by_the_defects": 15, "by_their_mass_alone": 4.2, "by_their_bonds_alone": 0.29, "in_the_pure_crystal": 2.2}, "3 THz": {"by_the_defects": 210, "by_their_mass_alone": 56, "by_their_bonds_alone": 1.8, "in_the_pure_crystal": 6.0}, "4 THz": {"by_the_defects": 230, "by_their_mass_alone": 710, "by_their_bonds_alone": 9.4, "in_the_pure_crystal": 5.8}, "6 THz": {"by_the_defects": 60, "by_their_mass_alone": 110, "by_their_bonds_alone": 97, "in_the_pure_crystal": 23}, "8 THz": {"by_the_defects": 80, "by_their_mass_alone": 59, "by_their_bonds_alone": 100, "in_the_pure_crystal": 35}, "12 THz": {"by_the_defects": 84, "by_their_mass_alone": 68, "by_their_bonds_alone": 54, "in_the_pure_crystal": 100}}}, "lowest_resonance": {"frequency_THz": 2.5}, "the_guest's_neighbours": [{"to": "3 C", "distance_Å": 2.01, "stretching_constant_eV_per_Å2": 15.3}, {"to": "1 C", "distance_Å": 2.08, "stretching_constant_eV_per_Å2": 10.9}], "Si's_neighbours_in_the_pure_crystal": [{"to": "4 C", "distance_Å": 1.89, "stretching_constant_eV_per_Å2": 10.3}], "principal_stiffnesses_against_moving_that_atom_alone_eV_per_Å2": {"W": [17.4, 28.2, 28.2], "Si in the pure crystal": [24.6, 25.6, 25.6]}}}, "agreement": "At 300 K, 1e20 of these defects per cm³ lower the mean conductivity by 69% in r²SCAN, 71% in HSE06 and 71% in PBEsol. So the methods agree closely on the added resistivity, whose largest value is 1.11 times the smallest. Beside that of the Si that it replaces, the guest's mean stiffness is 4% lower in r²SCAN, 5% lower in HSE06 and 3% lower in PBEsol. In every method the change of mass alone scatters more than that of the bonds. The lowest resonance is at 2.8 THz in r²SCAN, 2.6 THz in HSE06 and 2.5 THz in PBEsol.", "structure": {"host": {"cell_in_Å": {"r²SCAN": {"a": 3.076, "c": 10.071}, "HSE06": {"a": 3.069, "c": 10.048}, "PBEsol": {"a": 3.079, "c": 10.08}}, "sites_in_r²SCAN": [["Si", "2a", 0.0, 0.0, 0.0], ["Si", "2b", 0.3333, 0.6667, 0.25], ["C", "2a", 0.0, 0.0, 0.1874], ["C", "2b", 0.3333, 0.6667, 0.4381]], "starting_structure": "a calculated one from the Alexandria database"}, "the_guest's_place_in_r²SCAN_as_fractions_of_the_cell": [0.001, 0.0, 0.99], "nearby_atoms_in_r²SCAN_in_Å_from_the_guest_with_x_along_a_and_y_in_the_plane_of_a_and_b": [["W", 0.0, 0.0, 0.0], ["C", 1.68, 0.97, -0.58], ["C", -1.69, 0.97, -0.58], ["C", 0.0, -1.94, -0.58], ["C", 0.0, 0.0, 2.07], ["C", 0.0, 0.0, -3.01], ["Si", 1.57, 0.91, -2.44], ["Si", -1.58, 0.91, -2.44], ["Si", 0.0, -1.82, -2.44], ["Si", -1.56, 2.7, 0.1], ["Si", 1.55, -2.7, 0.1], ["Si", 3.11, 0.0, 0.1], ["Si", 1.56, 2.7, 0.1], ["Si", -3.12, 0.0, 0.1], ["Si", -1.56, -2.7, 0.1], ["Si", 0.0, 1.78, 2.63], ["Si", 1.55, -0.89, 2.63], ["Si", -1.55, -0.89, 2.63]]}, "notes": {"on all the methods": ["These values are for this defect alone, spread at random, with no clusters or precipitates. The higher concentrations may be far more than the crystal can dissolve.", "Scattering by the defect's spin, or by its hopping between equivalent distortions, is left out.", "Spin–orbit coupling is left out.", "In r²SCAN, the added resistivity at 1e20 per cm³ changes by 4.4% without the finest mesh of wavevectors, by relaxation times, and by 1% if the second neighbours' own force constants come from the strain alone.", "In the small supercell, one k-point leaves a force of up to 0.14 eV/Å in r²SCAN on the structure that was relaxed with several. So the defect feels its periodic images strongly there, and the other methods' differences from r²SCAN are less sure.", "The pure crystal's own force constants and scattering rates were calculated once beforehand, in 392 core-hours, which the runs below leave out."]}, "run_times": ["r²SCAN relaxation in VASP, 2 runs (72 to 256 atoms): 659 to 2,777 s each on 32 vCPUs (AMD EPYC).", "r²SCAN relaxation in VASP (72 atoms): 94 s on 16 vCPUs (Intel Xeon).", "r²SCAN force constants in VASP, 2 runs (72 atoms): 607 to 1,852 s each on 16 vCPUs (AMD EPYC, Intel Xeon).", "the change in the force constants, and the supercell's stability, 4 runs: 1 to 2 s each on 4 vCPUs (AMD EPYC, Intel Xeon).", "r²SCAN force constants in VASP, 3 runs (256 atoms): 2,367 to 4,382 s each on 32 vCPUs (AMD EPYC, Intel Xeon).", "the change in the force constants, matched between the supercells, 3 runs: 2 s each on 4 vCPUs (Intel Xeon).", "the T-matrix, and the Boltzmann equation in phono3py, 3 runs: 264 to 323 s each on 16 vCPUs (AMD EPYC, Intel Xeon).", "the scattering's phase shifts, for any resonances, 3 runs: 66 to 75 s each on 16 vCPUs (AMD EPYC, Intel Xeon).", "HSE06 relaxation in VASP (72 atoms): 337 s on 16 vCPUs (Intel Xeon).", "HSE06 single point, with the orbitals' phases, in VASP (72 atoms): 201 s on 16 vCPUs (Intel Xeon).", "HSE06 force constants in VASP, 2 runs (72 atoms): 888 to 1,987 s each on 16 vCPUs (Intel Xeon).", "PBEsol relaxation in VASP (72 atoms): 168 s on 16 vCPUs (Intel Xeon).", "PBEsol force constants in VASP (72 atoms): 639 s on 16 vCPUs (AMD EPYC)."]}